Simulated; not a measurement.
{"formula": "PtS2", "space_group": "P-3m1", "property": "point defect", "of": {"defect": "N on S's site"}, "method": {"name": "HSE06 supercell at one k-point, with the atoms held where r²SCAN+rVV10 left them after a search in PBEsol, and corrected for its size", "program": "VASP 6.6.1, with our DFT code for the band gap and the permittivities, our DFT code for the step to the valence-band top, and pydefect 0.10.1 for the correction", "known_error": "Only two deep acceptors' levels were checked, which were 0.06 and 0.13 eV deeper than measured. Any check of this hybrid's levels against measurement, here or in the notes, used r²SCAN's step from the supercell's highest filled level to the valence-band top. None was repeated with the hybrid's own step, which is used here. That step is calculated in our DFT code, and is taken to be the same in VASP."}, "notes": ["Charges from +1 to −1 were calculated, in a supercell of 54 atoms whose images lie 10.7 Å apart. There, at one mean-value k-point, away from Γ, VASP relaxed six defect structures with PBEsol, and then, with r²SCAN+rVV10, the best at each charge that the defect held. A relaxation stops, often at its first step in the second functional, once it is predicted to gain under 4 meV more in the first or 8 meV in the second, and that gain is counted. One that runs out of steps may have up to 50 meV left. The size correction (after Kumagai and Oba) uses a static permittivity of 9.9 to 19.4 by axis.", "Only the nearest neighbours are listed, so longer bonds may be left out."], "caution": "The crystal's structure or ground state is in some doubt; see the notes after the results.", "structure": {"cell": {"a": 3.552, "c": 5.127}, "sites": [["Pt", "1a", 0, 0, 0], ["S", "2d", "1/3", "2/3", 0.2391]], "relaxed_in": "r²SCAN+rVV10", "starting_structure": "a measured one from the Crystallography Open Database"}, "values": {"host_band_gap_eV": 1.22, "stable_charges": null, "transition_levels": [{"charges": "0/-1", "above_valence_band_eV": 0.89, "below_conduction_band_eV": 0.33}]}, "ground_state": {"method": "r²SCAN+rVV10", "program": "our DFT code", "energy_above_hull_meV_per_atom": 0, "magnetic_order": "none"}, "notes_on_the_results": {"notes": ["VASP then ran HSE06 on three of the defect's structures and on the perfect cell, with the atoms held. Those are the states that were stable in r²SCAN or might become so, and the hybrid hasn't tested any other charge. The valence-band top is the perfect cell's highest level, moved by HSE06's own step from its k-point to the true top, and the gap of 1.2 eV is HSE06's by our DFT code. These values leave out spin–orbit coupling, which widens the ground state's gap by 0.05 eV. The step from the perfect cell's highest filled level to the valence-band top is 0.23 eV, by two HSE06 runs in our DFT code on r²SCAN+rVV10's structures: the perfect supercell at its one k-point, and the crystal's own cell on a k-mesh. Having only one k-point shifts that level, usually downwards through the exact exchange, and counting the step from it cancels that error.", "The level (0/−1) lies 0.89 eV above the valence-band top and 0.33 eV below the conduction-band bottom.", "Counting from the valence-band top, the study from r²SCAN+rVV10's energies, in the same gap, has (0/−1) at 0.81 eV.", "At a charge of −1, it has 3 Pt at 2.16 Å, where S had 3 Pt at 2.39 Å, and lies 0.3 Å off the site. At a charge of 0, with one unpaired electron and 78% of the atoms' spin on one N, it has 3 Pt at 2.10 Å, where S had 3 Pt at 2.39 Å, and lies 0.5 Å off the site.", "With two or more holes, this defect may have a lower structure than the search found, since the atoms around it can then bond or move in more ways than were tried. So the values that this is likeliest to change aren't given, and the others are for the structures that were found.", "The remaining notes are on the crystal's structure and ground state.", "At its size, the gap in r²SCAN+rVV10 is typically 20 to 40% too narrow, by our tests, and can be under half the real one."]}, "run_times": {"this_property": ["Our DFT code, r²SCAN single point, 2 runs (3 atoms): 2 s (240 k-points) and 7 s (864 k-points) on 4 vCPUs (Intel Xeon).", "Our DFT code, r²SCAN single point with band energies, 4 runs (3 atoms): from 2 s (384 k-points, bands at 4 k-points) to 11 s (450 k-points, bands at 232 k-points) on 4 vCPUs, summing to 23 s.", "Our DFT code, HSE06 single point with band energies (3 atoms, 288 k-points, bands at 3 k-points): 16 s on 16 vCPUs (AMD EPYC).", "Our DFT code, HSE06 single point (3 atoms, 288 k-points): 7 s on 16 vCPUs (AMD EPYC).", "Our DFT code, r²SCAN DFPT Γ-point phonons, permittivity and Born charges with their ground state (3 atoms, 450 k-points, 576-point k-mesh for the field's response in a reduced basis): 79 s on 4 vCPUs (AMD EPYC).", "pydefect, finite-size charge corrections, 12 runs: 2 to 3 s each on 4 vCPUs, summing to 31 s.", "Our DFT code, HSE06 single point of the perfect supercell for the step to the valence-band top (54 atoms, 1 k-point): 31 s on 16 vCPUs (Intel Xeon).", "Our DFT code, HSE06 single point with band edges for the step to the valence-band top (3 atoms, 320 k-points): 16 s on 16 vCPUs (Intel Xeon).", "Its runs, timed or not, include those on the perfect crystal, and the semilocal search for the defect's structures."]}}